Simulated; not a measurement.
{"formula": "SrGeRuO5", "space_group": "C2/c", "property": "orbital make-up of the electronic states", "method": {"name": "r²SCAN, with Löwdin's projections of the states", "program": "our DFT code", "known_error": "In our tests on 61 crystals, our DFT code and VASP agreed within 0.05 eV on a centre and 1 point on a share nine times in ten, but another choice of orbitals often changes a share by 10 to 60% of itself, and typically moves a centre by 0.1 eV, or by 0.3 for an early metal's d and 0.7 for a metal's p."}, "notes": ["Our DFT code projects the states on free atoms' orbitals, made orthogonal by Löwdin's method, and our own script averages over energy, so counts and shares are approximate.", "A shell's centre is the mean energy of the middle 80% of its filled states, over all its element's atoms, and its marks are the means around their 10% and 90% points. Its count includes its share of the bonds, so a formally empty shell has one too.", "What a shell has below the lowest energy that is counted, as in the 2s bands of N, O and F, is left out, so its count can be short.", "Energies are from the valence-band top, and states are counted down to −12 eV, or −17 for Ge 4s. A shell may have gaps between its marks, so its centre is a mean and needn't be a level. Weight in a distant band can pull a mark far out, and the centre too.", "The shares of the highest filled and the lowest empty state are means over any states that are degenerate with them. Those within 0.3 eV can differ, since a flatter band nearby can outweigh that state.", "The rest of the states lies in shells that aren't named, such as most elements' outer s, or in no orbital, as between the atoms. Most metals' empty p shells aren't projected on, so their neighbours' counts and shares take in part of that weight.", "The empty d shell of Sr is projected on for the shares, and not for the counts.", "The d shell of Sr is wide enough to take in part of the neighbours' states, so its weight in the filled states can be too high.", "The remaining notes are on the crystal's structure and ground state.", "r²SCAN can choose the wrong magnetic order, or give one to a crystal that really has none."], "caution": "The crystal's structure or ground state is in some doubt; see the notes after the results.", "values": {"filled_shells": {"Ge 4s": {"electrons_per_atom": 0.5, "centre_eV": -8.63, "lower_mark_eV": -9.0, "upper_mark_eV": -6.0}, "Ge 4p": {"electrons_per_atom": 1.0, "centre_eV": -5.56, "lower_mark_eV": -6.8, "upper_mark_eV": -3.0}, "Ru 4d": {"electrons_per_atom": 5.9, "centre_eV": -3.51, "lower_mark_eV": -7.2, "upper_mark_eV": -0.4}, "O 2p": {"electrons_per_atom": 5.0, "centre_eV": -4.12, "lower_mark_eV": -7.0, "upper_mark_eV": -2.1}}, "shares_within_0.3_eV_of_the_valence_band_top_percent": {"Ru 4d": 65, "O 2p": 32, "Ge 4p": 1, "Sr 4d": 1, "the rest": 2}, "shares_within_0.3_eV_of_the_conduction_band_bottom_percent": {"Ru 4d": 70, "O 2p": 23, "Sr 4d": 1, "Ge 4p": 1, "the rest": 5}, "shares_of_the_highest_filled_state_percent": {"Ru 4d": 61, "O 2p": 37, "the rest": 2}, "shares_of_the_lowest_empty_state_percent": {"Ru 4d": 73, "O 2p": 16, "Sr 4d": 1, "Ge 4p": 1, "the rest": 9}}, "structure": {"cell": {"a": 6.83, "b": 9.164, "c": 7.175, "beta": 113.78}, "sites": [["Sr", "4e", 0, 0.3362, 0.25], ["Ge", "4e", 0, 0.6902, 0.25], ["Ru", "4a", 0, 0, 0], ["O", "4e", 0, 0.0543, 0.25], ["O", "8f", 0.1064, 0.2061, 0.6067], ["O", "8f", 0.1878, 0.4298, 0.9231]], "relaxed_in": "r²SCAN", "starting_structure": "a calculated one from the Alexandria database"}, "ground_state": {"method": "r²SCAN", "program": "our DFT code", "energy_above_hull_meV_per_atom": 18, "magnetic_order": "antiferromagnetic"}, "notes_on_the_results": {"notes": ["The remaining notes are on the crystal's structure and ground state.", "Without a U, the gap in r²SCAN of a compound with moments on an open d shell can be several times too narrow.", "The ground state leaves out spin–orbit coupling, which is strong on Ru, and can change or remove the moments, and with them the order and any gap."]}, "run_times": {"this_property": ["Our DFT code, r²SCAN single point with density of states, 2 runs (32 atoms, 100 k-points, 486-point k-mesh for the density of states, spin-polarised): 2.2 to 2.4 min each on 16 vCPUs (AMD EPYC).", "Of these, the runs added for the analysis of the shells (methods run: r²SCAN) used 35 vCPU-minutes.", "Of these, the runs added for the analysis of the band edges (methods run: r²SCAN) used 38 vCPU-minutes.", "A calculation may also rest on runs that weren't added for it."]}}